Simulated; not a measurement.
{"formula": "Cu3OF5", "space_group": "P-1", "property": "Bader charges", "method": {"name": "r²SCAN, with Bader's analysis of the density", "program": "our DFT code", "known_error": "In our tests on over 100 crystals, our DFT code's and VASP's mean charges of an element differed by 0.01 e in the median, and by about 0.3 e at most, in perchlorates, where our DFT code's match a calculation with all the electrons."}, "notes": ["Sites are numbered by element in the order of the structure's list, and are given only where an element's atoms differ by 0.05 e or more.", "A Bader charge is not an oxidation state: in a salt it's usually smaller, and in an alloy it also counts how the atoms share the space.", "Our own script averages the atoms' charges, and gives any maximum of the density on a bond between two like atoms of a non-metal or metalloid to those atoms.", "The remaining notes are on the crystal's structure and ground state.", "r²SCAN can choose the wrong magnetic order, or give one to a crystal that really has none."], "caution": "The crystal's structure or ground state is in some doubt; see the notes after the results.", "values": {"mean_charges_e": {"Cu": 1.46, "O": -0.93, "F": -0.69}, "charges_of_unlike_sites_e": {"Cu1": 1.44, "Cu2": 1.6, "Cu3": 1.41, "Cu4": 1.46}, "mean_basin_volumes_Å3": {"Cu": 8.6, "O": 12.4, "F": 11.9}}, "structure": {"cell": {"a": 5.265, "b": 5.647, "c": 7.113, "alpha": 78.88, "beta": 75.46, "gamma": 73.93}, "sites": [["Cu", "1a", 0, 0, 0], ["Cu", "1b", 0, 0, 0.5], ["Cu", "2i", 0.3124, 0.3042, 0.1569], ["Cu", "2i", 0.3433, 0.3437, 0.6712], ["O", "2i", 0.0904, 0.0865, 0.2073], ["F", "2i", 0.014, 0.5935, 0.1742], ["F", "2i", 0.2347, 0.2069, 0.4922], ["F", "2i", 0.2995, 0.7109, 0.4876], ["F", "2i", 0.3612, 0.9698, 0.8625], ["F", "2i", 0.4595, 0.4773, 0.8455]], "relaxed_in": "r²SCAN", "starting_structure": "a calculated one from the Materials Project"}, "ground_state": {"method": "r²SCAN", "program": "our DFT code", "energy_above_hull_meV_per_atom": 81, "magnetic_order": "antiferromagnetic"}, "notes_on_the_results": {"notes": ["The remaining notes are on the crystal's structure and ground state.", "Another structure of this formula, one from the Materials Project in space group P-1 too but with its atoms arranged differently, lies 10 meV per atom below the crystal.", "Without a U, the gap in r²SCAN of a compound with moments on an open d shell can be several times too narrow."]}, "run_times": {"this_property": ["Our DFT code, r²SCAN single point with Bader charges (36 atoms, 240 k-points, spin-polarised): 8.7 min on 16 vCPUs (AMD EPYC)."]}}